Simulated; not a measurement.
{"formula": "K10SrSi12", "space_group": "I-43m", "property": "spin–orbit splittings at the band edges", "method": {"name": "r²SCAN with spin–orbit coupling", "program": "dft", "known_error": "In our tests on 11 semiconductors with no atom heavier than tellurium, r²SCAN's split-off energies were typically 5% under the measured ones (in Carrier and Wei, arXiv:cond-mat/0403409), while its gaps are usually too narrow, and its spin splittings have had only one test against measurement (Sakano et al., arXiv:1205.3005)."}, "notes": ["The bands, and so the gap, were made self-consistent with spin–orbit coupling, with no atom moved.", "Coordinates of k are in the reciprocal axes of the conventional cell.", "The remaining notes are on the crystal's structure and ground state.", "The gap in r²SCAN is typically 20 to 30% too narrow, by our tests."], "caution": "The crystal's structure or ground state is in some doubt; see the notes after the results.", "values": {"r²SCAN_gap_without_the_coupling_eV": 1.42, "r²SCAN_gap_with_the_coupling_eV": 1.42, "valence_top_at": "Γ", "conduction_bottom_at": "near k = (0.5, 0.5, 0.17)", "valence_split_off_energy_eV": 0.005, "valence_spin_splitting_meV": 0, "valence_spin_splitting_coefficient_α_eV_Å": "under 0.05", "conduction_spin_splitting_meV": 0}, "structure": {"cell": {"a": 11.082}, "sites": [["K", "8c", 0.2061, 0.2061, 0.2061], ["K", "12d", 0.25, 0.5, 0], ["Sr", "2a", 0, 0, 0], ["Si", "24g", 0.0799, 0.0799, 0.7555]], "relaxed_in": "r²SCAN", "starting_structure": "a guess, made by putting other elements into a known structure and scaling its cell"}, "ground_state": {"method": "r²SCAN", "program": "dft", "energy_above_hull_meV_per_atom": 104, "magnetic_order": "none"}, "notes_on_the_results": {"notes": ["Without the coupling, the valence edge at Γ is a threefold level. With it, the edge there is twofold, counting spins, and a fourfold level lies 4.5 meV lower, which is the split-off energy. The coupling has the reverse of its sign in p orbitals, so papers often give this energy a minus sign.", "Without the coupling, the conduction edge isn't a threefold level that lies clear of the other bands, so it gets no split-off energy.", "Spins at the valence edge: the band's two branches lie within 1 meV of each other. Near Γ they have no splitting that is linear in k, or one with a coefficient under 0.05 eV Å.", "Spins at the conduction edge: the band's two branches lie within 1 meV of each other. The edge lies 0.094 Å⁻¹ from N, where time reversal makes them meet, and 3.6 meV lower than the band there. That is more than the splitting, so the edge has been moved by something else, and no linear coefficient describes it.", "The remaining notes are on the crystal's structure and ground state.", "The crystal's relaxation moved far from the starting structure."]}, "run_times": {"this_property": ["r²SCAN+SOC single point with band energies (23 atoms, 3×3×3 k-mesh, with a search for the band edges over many further k-points): 1.8 min on 16 vCPUs (Intel Xeon)."]}}